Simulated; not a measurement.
{"formula": "ZrPdPt2", "space_group": "P4/mmm", "property": "optical response and colour of a metal", "method": {"name": "r²SCAN", "program": "dft", "known_error": "In our tests on 21 metals, its reflectance near 633 nm missed the measured one by 4 percentage points in the median, but by 19 to 28 in copper, TiN and AuAl₂, and in an earlier test by 38 in VN."}, "notes": ["The spectrum is that of independent particles, without local fields or spin–orbit coupling. The free electrons' damping isn't calculated, but taken as 0.1 eV. The transitions between bands are smeared by 0.1 eV, and their lifetimes, which would smooth peaks and dips, are left out.", "A reflectance is a flat surface's at normal incidence, and the colour is that of its mirror reflection in daylight. They and ε are means over polarisations. The film is free-standing and has that mean ε, and the sunlight is AM1.5G. The sphere is far smaller than the wavelength, and a value for a range is a mean over photon energy.", "The lowest plasmon is taken as the first energy at which ε₁ rises through zero with an ε₂ under 2, or under 5 if that zero is sharp. The strongest peak of energy loss can lie far higher. Over 8 eV ε₁ often grazes zero, so the plasmon can be many eV wide, and another zero could have counted. Its energy hasn't been tested against measurement."], "structure": {"cell": {"a": 4.027, "c": 3.987}, "sites": [["Zr", "1a", 0, 0, 0], ["Pd", "1c", 0.5, 0.5, 0], ["Pt", "2e", 0, 0.5, 0.5]], "relaxed_in": "r²SCAN", "starting_structure": "a calculated one from the Open Quantum Materials Database"}, "values": {"unscreened_plasma_energy_of_free_electrons_eV": 2.52, "polarisation_of_plasmon_and_onset": "none, as they are those of the mean ε", "lowest_plasmon_eV": 12.66, "interband_onset_eV": null, "reflectance_percent": {"450 nm": 63, "550 nm": 61, "633 nm": 62, "650 nm": 62}, "permittivity_at_633_nm": {"ε1": 26, "ε2": 44}, "interband_ε2": {"0.5 eV": 2.2, "0.75 eV": 4.8, "1 eV": 8.5, "1.25 eV": 15, "1.5 eV": 22, "2 eV": 44, "3 eV": 28, "5 eV": 9.4}, "colour_CIELAB": {"L*": 83, "a*": 1, "b*": -1, "C*": 1}, "sunlight_absorbed_by_an_opaque_piece_percent": 43, "daylight_through_a_10_nm_film_percent": 9, "width_of_hyperbolic_range_eV": 0.0, "absorption_of_a_small_sphere_in_water_um2_per_um3": {"400 to 700 nm": 6.5, "700 to 1350 nm": 1.3}, "mean_interband_ε2_from_800_to_2500_nm": 11}, "ground_state": {"method": "r²SCAN", "program": "dft", "energy_above_hull_meV_per_atom": 0, "magnetic_order": "none"}, "notes_on_the_results": {"notes": ["The free electrons' plasma energy is 2.52 eV (2.5 across c and 2.6 along c). The mean ε₁ first rises through zero at 0.43 eV, but with an ε₂ of 10 that is too damped to count as a plasmon. The lowest zero that is sharp, or has little loss, is the plasmon at 12.66 eV.", "Up to 8 eV, the mean ε₂ of the transitions between bands has a local peak of 43 at 2.0 eV. It is already over 1 at 0.3 eV, the lowest energy that is looked at, so no onset is given. A clear window, in which it stays under 1 just above the plasmon, is looked for only where the plasmon lies under 5 eV.", "The absorption of a small sphere of it in water has no strong, clear peak between 0.5 and 5 eV, but rises to 50 μm² per μm³ by 5 eV. The sphere's plasmon needs ε₁ near −3.5 and a small ε₂.", "From 2.41 eV to 2.81 eV, ε₁ is negative for one polarisation and positive for another. But to count as hyperbolic it has to be larger in size than ε₂ in both, and no such range is 0.05 eV wide. Within that stretch it comes nearest at 2.56 eV, where ε is 9.1 + 34i across c and −7.9 + 38i along c."]}, "run_times": {"this_property": ["r²SCAN single point with independent-particle optics (4 atoms, 896 k-points, 448-point k-mesh for the optics, 76 bands, k·p interpolation between the k-points): 39 s on 4 vCPUs (AMD EPYC)."]}}